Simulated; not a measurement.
{"formula": "BN", "space_group": "F-43m", "property": "the elastic constants, and the bulk, shear and Young's moduli", "method": {"name": "small strains, starting from the crystal as relaxed in optB88-vdW", "program": "VASP 6.6.1", "run_in": "optB88-vdW", "as_run": ["VASP strained the relaxed crystal, in optB88-vdW."], "in_general": "The cell is strained slightly along each independent direction, its atoms are relaxed, and the elastic constants are read from the stresses, in the ground state's own method and magnetic order. The moduli are Hill's means for a dense polycrystal at 0 K. They say how a perfect crystal gives at first, and nothing of when it yields or breaks. Our DFT code, VASP or ABINIT gives the forces and stresses, and our own scripts fit the constants to them. Outside our DFT code they also relax the atoms, and they correct VASP's stress for its cutoff."}, "notes": ["VASP strained the relaxed crystal, in optB88-vdW."], "structure": {"cell": {"a": 3.626}, "sites": [["B", "4a", 0, 0, 0], ["N", "4c", 0.25, 0.25, 0.25]], "relaxed_in": "optB88-vdW", "starting_structure": "a measured one from the Crystallography Open Database"}, "values": {"bulk_modulus_in_GPa": 372, "shear_modulus_in_GPa": 382, "Young's_modulus_in_GPa": 854}, "notes_on_the_results": {"notes": ["Elastic constants in GPa (atoms relaxed under strains of about 1%): C₁₁ = 782, C₁₂ = 166, C₄₄ = 442.", "A polycrystal, by Hill's mean: bulk modulus 372 GPa, shear modulus 382 GPa, Young's modulus 854 GPa, Poisson's ratio 0.12."]}, "run_times": {"this_calculation": ["The learned potential PET-OMat, finite-difference Hessian to precondition DFT's relaxation, 2 runs (2 atoms): 10 s each on 4 vCPUs (AMD EPYC).", "VASP, optB88-vdW relaxation in a fixed cell for the elastic constants, 2 runs (2 atoms, 11×11×11 k-mesh, 2 steps): 13 to 14 s each on 16 vCPUs (Intel Xeon).", "Together these used 8.5 vCPU-minutes."]}}